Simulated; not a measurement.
{"formula": "Pt5Zn2Al", "space_group": "Pbam", "property": "electric field gradients and quadrupole couplings", "method": {"name": "r²SCAN", "program": "dft", "known_error": "These runs use's own PAW data, which differ from the ground state's."}, "notes": ["The gradients are for atoms at rest. Vzz is the tensor's principal value of largest size. A coupling is the size of eQVzz/h, for the isotope's tabulated quadrupole moment Q (Stone, IAEA, INDC(NDS)-0833, 2021). A site's number counts its element's sites in the structure's order.", "Spin–orbit coupling is left out, which can move the gradients at and beside Pt. In our tests it moved some heavy elements' by next to nothing, and Bi's in Bi₂Se₃ by over half."], "caution": "Some of these results are doubtful; see the notes after them.", "values": {"sites": {"Pt1": {"Vzz_1e21_V_per_m2": 13.1, "asymmetry": 0.47, "Vzz_axis": "at 51° to its shortest bond (to Zn)"}, "Pt2": {"Vzz_1e21_V_per_m2": -11.2, "asymmetry": 0.06, "Vzz_axis": "at 63° to its shortest bond (to Al)"}, "Pt3": {"Vzz_1e21_V_per_m2": -10.3, "asymmetry": 0.88, "Vzz_axis": "along c"}, "Zn": {"Vzz_1e21_V_per_m2": 1.7, "asymmetry": 0.08, "isotope": "67Zn", "quadrupole_coupling_size_MHz": 5.03, "highest_NQR_line_MHz": 1.51}, "Al": {"Vzz_1e21_V_per_m2": 2.02, "asymmetry": 0.44, "isotope": "27Al", "quadrupole_coupling_size_MHz": 7.18, "highest_NQR_line_MHz": 2.08}}}, "structure": {"cell": {"a": 5.418, "b": 10.655, "c": 4.021}, "sites": [["Pt", "2a", 0, 0, 0], ["Pt", "4g", 0.0688, 0.2634, 0], ["Pt", "4h", 0.1958, 0.607, 0.5], ["Zn", "4h", 0.1821, 0.8611, 0.5], ["Al", "2c", 0, 0.5, 0]], "relaxed_in": "r²SCAN", "starting_structure": "a calculated one from the Alexandria database"}, "ground_state": {"method": "r²SCAN", "program": "dft", "energy_above_hull_meV_per_atom": 12, "magnetic_order": "none"}, "notes_on_the_results": {"notes": ["By Löwdin's projections in the DFT code, Pt1's d orbitals hold 9.19 electrons, and dxy + dx²−y² − (dxz + dyz)/2 − dz² is −0.06, with z along the axis of Vzz; Pt2's d orbitals hold 9.18 electrons, and dxy + dx²−y² − (dxz + dyz)/2 − dz² is +0.07, with z along the axis of Vzz; Pt3's d orbitals hold 9.17 electrons, and dxy + dx²−y² − (dxz + dyz)/2 − dz² is +0.07, with z along the axis of Vzz. These counts move charge from anions to cations, so they compare only between sites with like neighbours, and to about 0.03 electron. A positive imbalance makes Vzz more positive, but uneven p orbitals, which aren't counted, often outweigh it.", "The gradient at Pt1, Pt2 and Pt3 is what is left of large parts that cancel.", "At Zn and Al, a coarser mesh of k-points may change the gradient by up to a quarter, or by 0.04 × 10²¹ V/m² where it is small.", "We haven't compared a gradient at Pt1, Pt2 and Pt3 with measurement, so the known error doesn't cover it.", "Where the asymmetry is near 1, Vzz's sign and axis say little."]}, "run_times": {"this_property": ["r²SCAN single point with electric field gradients (16 atoms, 800 k-points): 2.4 min on 4 vCPUs (Intel Xeon).", "r²SCAN single point with electric field gradients on a coarser k-mesh as a check (16 atoms, 378 k-points): 90 s on 4 vCPUs (Intel Xeon).", "r²SCAN single point (16 atoms, 378 k-points): 19 s on 16 vCPUs (AMD EPYC).", "Together these used 21 vCPU-minutes."]}}